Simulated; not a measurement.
{"formula": "BaZr0.25Bi0.75O3", "space_group": "Pm-3m", "property": "random alloy", "of": {"alloy": "BaZr1-xBixO3", "x": 0.75}, "method": {"name": "r²SCAN on a special quasirandom cell of 80 atoms, at 0 K and without the entropy of mixing; the gap is HSE06's without spin–orbit coupling, from that cell's highest filled level to its lowest empty one", "program": "The DFT code, and icet 4.0 for the arrangement", "known_error": "In our tests on 27 semiconductors to which it gave under 1 eV, HSE06 missed the measured gap by 0.2 eV on average."}, "notes": ["The gap is that of one small arrangement, whose outermost levels may lie on a few atoms, so it can differ in a larger cell.", "Zr and Bi differ by an odd number of valence electrons. The cell has no spin and no defect to compensate that, where a real alloy may trap or compensate its carriers.", "In our tests two codes' mixing energies differed by up to 1.3 meV per atom, which here would be 0.03 eV in the interaction parameter.", "Neither end member was found to have moments, and the cell was calculated without spin.", "Spin–orbit coupling is left out, which may narrow the gap.", "The cell holds only 4 Zr atoms, so it is a rough stand-in for a random alloy.", "The distances are means over each shared site's 6 nearest atoms."], "values": {"band_gap_eV": 0.42, "mixing_energy_meV_per_atom": -3.6, "interaction_parameter_eV_per_shared_site": -0.096, "formation_energy_eV_per_atom": -2.378, "density_g_per_cm3": 7.5, "volume_Å3_per_atom": 16.15, "volume_above_vegards_law_percent": -0.4, "mean_nearest_neighbour_distances_Å": {"Zr–O": 2.11, "Bi–O": 2.21}}, "structure": {"cell": {"a": 4.322}, "sites": [["Ba", "1a", 0, 0, 0], [{"Zr": 0.25, "Bi": 0.75}, "1b", 0.5, 0.5, 0.5], ["O", "3c", 0, 0.5, 0.5]], "relaxed_in": "r²SCAN", "starting_structure": "one between the relaxed BaZrO3 and BaBiO3, both begun in the structure of BaZrO3, which is a measured one from the Crystallography Open Database"}, "ground_state": {"method": "r²SCAN", "program": "dft", "energy_above_hull_meV_per_atom": 17}, "notes_on_the_results": {"notes": ["By a learned potential, BaBiO3 would distort in this structure and gain 30 meV per atom. Its energy and volume leave that out, while the alloy's cell was free to distort, so the mixing energy may be too low, and the departure from Vegard's law may be the distortion's.", "Among measured and predicted phases the hull is of BaBiO3 (C2/m) and BaZrO3 (Pm-3m), and lies 21 meV per atom below the end members in this structure, from which the mixing energy is taken.", "The structure is the supercell's average, in BaZrO3's symmetry, and the atoms lie up to 0.45 Å from its sites. A learned potential took the relaxation's first steps, and DFT finished it.", "The formation energy is relative to bcc Ba, rhombohedral Bi, ω-Zr (lower in r²SCAN than its usual form) and O₂ molecules."]}, "run_times": {"this_property": ["r²SCAN single point, 2 runs (5 atoms): 3 s (500 k-points) and 4 s (128 k-points, spin-polarised) on 4 vCPUs (AMD EPYC).", "r²SCAN relaxation (5 atoms, 128 k-points, 4 steps): 3 s on 4 vCPUs (AMD EPYC).", "r²SCAN single point with band energies, 2 runs (5 atoms, 128 k-points): 2 s (bands at 4 k-points) and 9 s (bands at 49 k-points) on 4 vCPUs.", "The learned potential PET-MAD, first guess at the structure, which DFT may not use (5 atoms): 8 s on 4 vCPUs (AMD EPYC).", "r²SCAN single point, 5 runs (5 atoms): from 4 s (128 k-points, spin-polarised) to 6 s (108 k-points, spin-polarised) on 4 vCPUs (Intel Xeon), summing to 23 s.", "r²SCAN single point (80 atoms, 4×4×4 k-mesh): 2.7 min on 16 vCPUs (Intel Xeon).", "r²SCAN relaxation, 3 runs (5 atoms): from 6 s (256 k-points, 2 steps) to 8 s (500 k-points, 4 steps) on 4 vCPUs (Intel Xeon), summing to 21 s.", "r²SCAN relaxation (80 atoms, 3×3×3 k-mesh, 2 steps): 64 s on 16 vCPUs (AMD EPYC).", "r²SCAN single point with band energies (5 atoms, 9×9×9 k-mesh, bands at 118 k-points): 5 s on 4 vCPUs (Intel Xeon).", "r²SCAN single point with band energies, 2 runs (80 atoms, 3×3×3 k-mesh): 4.3 min (bands at 119 k-points) and 5.1 min (bands at 52 k-points) on 16 vCPUs.", "The learned potential PET-MAD, relaxations of the shaken end members, with the choice of their supercell (80 atoms): 2.6 min on 4 vCPUs (AMD EPYC).", "icet and the learned potential PET-MAD, search for a special quasirandom structure, and its relaxation to start DFT from (80 atoms): 83 s on 4 vCPUs (AMD EPYC).", "r²SCAN relaxation, unconverged, 3 runs (80 atoms, 3×3×3 k-mesh): from 3.5 min to 4.9 min (both of those: 7 steps) on 16 vCPUs (Intel Xeon), summing to 12 min.", "HSE06 single point with band energies, 2 runs (80 atoms, 4 k-points): 2.9 min (bands at 7 k-points) and 3.4 min (bands at 4 k-points) on 32 vCPUs.", "Together these used 10 vCPU-hours.", "Its runs, timed or not, include those on its pure end members."]}}